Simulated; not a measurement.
{"formula": "Ca3YS4", "space_group": "Pmmm", "property": "orbital make-up of the electronic states", "method": {"name": "r²SCAN, with Löwdin's projections of the states", "program": "our DFT code", "known_error": "In our tests on 61 crystals, our DFT code and VASP agreed within 0.05 eV on a centre and 1 point on a share nine times in ten, but another choice of orbitals often changes a share by 10 to 60% of itself, and typically moves a centre by 0.1 eV, or by 0.3 for an early metal's d and 0.7 for a metal's p."}, "notes": ["Our DFT code projects the states on free atoms' orbitals, made orthogonal by Löwdin's method, and our own script averages over energy, so counts and shares are approximate.", "A shell's centre is the mean energy of the middle 80% of its filled states, over all its element's atoms, and its marks are the means around their 10% and 90% points. Its count includes its share of the bonds, so a formally empty shell has one too.", "Energies are from the Fermi level, and states are counted down to −17 eV. A shell may have gaps between its marks, so its centre is a mean and needn't be a level. Weight in a distant band can pull a mark far out, and the centre too.", "Densities of states are of both spins, and are converged to about 5%, except beside narrow peaks and in dips. Those at the Fermi level are averaged over about 0.1 eV, so beside a steep edge they take in its tail.", "The rest of the states lies in shells that aren't named, such as most elements' outer s, or in no orbital, as between the atoms. Most metals' empty p shells aren't projected on, so their neighbours' counts and shares take in part of that weight.", "The empty d shell of Ca is projected on for the shares, and not for the counts.", "The d shells of Ca and Y are wide enough to take in part of the neighbours' states, so their weight in the filled states and at the Fermi level can be too high."], "structure": {"cell": {"a": 3.971, "b": 5.628, "c": 8.003}, "sites": [["Ca", "1a", 0, 0, 0], ["Ca", "2t", 0.5, 0.5, 0.2487], ["Y", "1c", 0, 0, 0.5], ["S", "1e", 0, 0.5, 0], ["S", "1g", 0, 0.5, 0.5], ["S", "2s", 0.5, 0, 0.2559]], "relaxed_in": "r²SCAN", "starting_structure": "a calculated one, made by putting other elements into a structure from the Materials Project or the Crystallography Open Database and relaxing it with the learned potential PET-OMat"}, "values": {"filled_shells": {"Y 4d": {"electrons_per_atom": 2.1, "centre_eV": null, "lower_mark_eV": null, "upper_mark_eV": -0.2}, "S 3p": {"electrons_per_atom": 5.2, "centre_eV": -4.76, "lower_mark_eV": -5.9, "upper_mark_eV": -3.9}}, "states_at_the_fermi_level_per_eV_per_atom": 0.25, "mean_states_per_eV_per_atom_in_ranges_from_the_fermi_level": {"−1.5 to 0 eV": 0.083, "−0.3 to 0 eV": 0.22, "0 to 0.3 eV": 0.27, "0 to 1.5 eV": 0.37}, "shares_at_the_fermi_level_percent": {"Y 4d": 50, "Ca 3d": 36, "S 3p": 8, "the rest": 7}, "states_at_the_fermi_level_per_eV_per_atom_of_its_element": {"Ca 3d": 0.23, "Y 4d": 0.98, "S 3p": 0.039}}, "ground_state": {"method": "r²SCAN", "program": "our DFT code", "energy_above_hull_meV_per_atom": 17, "magnetic_order": "none"}, "notes_on_the_results": {"notes": ["Part of Y 4d lies far down, among the s bands, which pull its lower mark down to −12.3 eV, and can pull its centre too, which comes out at −4.57 eV, so neither is given as a value.", "Within 1.5 eV of the Fermi level the density of states, per eV and atom and averaged over about 0.1 eV, is highest (0.57) at +1.45 eV. Unaveraged, it is under 0.002, as in a gap or a very light band, from about −3.23 to −0.93 eV."]}, "run_times": {"this_property": ["Our DFT code, r²SCAN single point with density of states, 2 runs (8 atoms, 315 k-points, 1,632-point k-mesh for the density of states): 18 to 19 s each on 16 vCPUs (AMD EPYC).", "Of these, the runs added for the analysis of the shells (methods run: r²SCAN) used 5.1 vCPU-minutes.", "Of these, the runs added for the analysis of the Fermi level (methods run: r²SCAN) used 4.8 vCPU-minutes.", "A calculation may also rest on runs that weren't added for it."]}}